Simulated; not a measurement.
{"formula": "MgCo2Mn4O12", "space_group": "C2", "property": "band gap", "method": {"name": "HSE06, without phonons or spin–orbit coupling", "program": "dft", "known_error": "In our tests on 44 magnetic insulators of 3d metals, HSE06 missed the measured gap, mostly an edge of absorption, by 0.7 eV on average, and was usually too wide."}, "notes": ["The least direct gap is taken within one spin.", "If this gap lies between the filled and the empty d levels of Co, HSE06 may overstate it, since in pyrite it sets such levels over 1 eV farther apart than GW does (Zhang and Jiang, 2021, Front. Chem. 9, 747972).", "HSE06's band edges were sought on its k-mesh, at points where the ground state's bands lie at or near their edges, and where its own levels pointed to a narrower gap. So a place that symmetry doesn't fix is usually taken from those bands, and is only rough.", "Excitations within a partly filled d shell can absorb light far below this gap.", "Coordinates of k are in the reciprocal axes of the conventional cell.", "The remaining notes are on the crystal's structure and ground state.", "r²SCAN+U+rVV10 can choose the wrong magnetic order, or give one to a crystal that really has none."], "caution": "The crystal's structure or ground state is in some doubt; see the notes after the results.", "structure": {"cell": {"a": 8.466, "b": 4.876, "c": 9.597, "beta": 99.4}, "sites": [["Mg", "2a", 0, -0.003, 0], ["Co", "4c", 0.2066, 0.1588, 0.2614], ["Mn", "4c", 0.0396, 0.6557, 0.2657], ["Mn", "4c", 0.128, 0.1585, 0.7346], ["O", "4c", 0.018, 0.3148, 0.1541], ["O", "4c", 0.0576, 0.9914, 0.3629], ["O", "4c", 0.1084, 0.4914, 0.6371], ["O", "4c", 0.1403, 0.8317, 0.8463], ["O", "4c", 0.1803, 0.8276, 0.1541], ["O", "4c", 0.2248, 0.4923, 0.3629]], "relaxed_in": "r²SCAN+U+rVV10 (U = 2.3 eV on Co and 1.7 eV on Mn)", "starting_structure": "a calculated one from the Alexandria database"}, "values": {"band_gap_eV": 3.24, "gap_type": "indirect", "valence_top_at": "near k = (0.2, 0.26, −0.12)", "conduction_bottom_at": "near k = (0, 0.56, 0)", "least_direct_gap_eV": 3.43, "least_direct_gap_at": "near k = (0, 0.48, 0)", "sizes_of_the_largest_moments_within_atomic_spheres_μB": {"Mn": 2.63}}, "ground_state": {"method": "r²SCAN+U+rVV10", "program": "dft", "energy_above_hull_meV_per_atom": 87, "band_gap_eV": 1.99, "magnetic_order": "ferromagnetic", "kind_of_order_is_decided_in_this_method": false}, "notes_on_the_results": {"notes": ["Both edges belong to the majority spin.", "The remaining notes are on the crystal's structure and ground state.", "Another structure of this formula, one from the Materials Project in space group P1, lies 10 meV per atom below the crystal.", "The magnetic order is undecided, since the lowest states are too close to rank with confidence.", "The gap depends on the order: in r²SCAN+U+rVV10 and on the same k-points, another state, with opposed spins and no net moment, has a gap that is 0.09 eV wider."]}, "run_times": {"this_property": ["HSE06 single point with band energies (19 atoms, 50 k-points, bands at 12 k-points, spin-polarised): 2.0 min on 16 vCPUs (AMD EPYC)."]}}